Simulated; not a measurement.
{"formula": "Ba2TaNbO6", "space_group": "Fm-3m", "property": "magnetic ordering temperature, exchange couplings and magnons", "method": {"name": "r²SCAN linear response, with a classical Monte Carlo", "program": "The DFT code and UppASD 6.0.2"}, "notes": ["These values belong to the calculated collinear order, which may well not be the real one, and another order would have others.", "The spins are turned slightly, with all the electrons free to relax, and the energy is mapped on E = −Σ J e·e over pairs of unit vectors, so a positive J favours parallel spins.", "The model leaves out anisotropy, which can hold a collinear order against a small gain.", "The Curie–Weiss temperature is much rougher than an ordering temperature, and can have the wrong sign where couplings compete.", "A coupling's neighbours are the number of such pairs that an atom of its first site has, on average.", "The values leave out spin–orbit coupling.", "The remaining notes are on the crystal's structure and ground state.", "Without a U, r²SCAN can turn an insulating oxide or halide with moments into a metal.", "r²SCAN can give a metal moments that are too large, or that the real one lacks, and can choose the wrong order."], "caution": "Some of these results are doubtful; see the notes after them.", "values": {"neel_temperature_K": null, "mean_field_temperature_K": null, "curie_weiss_temperature_K": -125, "model_keeps_the_order": false, "magnon_bandwidth_meV": null, "mean_spins_with_what_they_induce_μB": {"Nb": 0.53}, "chief_couplings": [{"pair": "Nb–Nb", "distance_Å": 5.8, "neighbours": 12, "spins": "67% opposed", "J_meV": -2.7}, {"pair": "Nb–Nb", "distance_Å": 8.2, "neighbours": 2, "spins": "parallel", "J_meV": -1.28}, {"pair": "Nb–Nb", "distance_Å": 8.2, "neighbours": 4, "spins": "parallel", "J_meV": -0.57}, {"pair": "Nb–Nb", "distance_Å": 10.04, "neighbours": 8, "spins": "parallel", "J_meV": -0.21}, {"pair": "Nb–Nb", "distance_Å": 10.04, "neighbours": 16, "spins": "opposed", "J_meV": -0.16}, {"pair": "Nb–Nb", "distance_Å": 11.59, "neighbours": 4, "spins": "parallel", "J_meV": 0.56}, {"pair": "Nb–Nb", "distance_Å": 11.59, "neighbours": 8, "spins": "parallel", "J_meV": 0.41}, {"pair": "Nb–Nb", "distance_Å": 12.96, "neighbours": 16, "spins": "half opposed", "J_meV": 0.27}, {"pair": "Nb–Nb", "distance_Å": 12.96, "neighbours": 8, "spins": "opposed", "J_meV": -0.06}, {"pair": "Nb–Nb", "distance_Å": 16.4, "neighbours": 2, "spins": "parallel", "J_meV": -1.28}, {"pair": "Nb–Nb", "distance_Å": 16.4, "neighbours": 4, "spins": "parallel", "J_meV": -0.84}, {"pair": "Nb–Nb", "distance_Å": 20.9, "neighbours": 8, "spins": "opposed", "J_meV": 0.29}, {"pair": "Nb–Nb", "distance_Å": 20.9, "neighbours": 8, "spins": "parallel", "J_meV": 0.2}, {"pair": "Nb–Nb", "distance_Å": 20.9, "neighbours": 56, "spins": "71% opposed", "J_meV": -0.02}]}, "structure": {"cell": {"a": 8.198}, "sites": [["Ba", "8c", 0.25, 0.25, 0.25], ["Ta", "4a", 0, 0, 0], ["Nb", "4b", 0.5, 0.5, 0.5], ["O", "24e", 0.2474, 0, 0]], "relaxed_in": "r²SCAN", "starting_structure": "a calculated one from the Alexandria database"}, "ground_state": {"method": "r²SCAN", "program": "dft", "energy_above_hull_meV_per_atom": 18, "magnetic_order": "antiferromagnetic", "kind_of_order_is_decided_in_this_method": false}, "notes_on_the_results": {"notes": ["The state that began with all its spins parallel has lost its moments, and lies 1.3 meV per spin above this order in r²SCAN, which is far less than parallel spins do in the model. So its spins don't follow the model, and none of these values can be relied on.", "No d or f shell in it has a moment of over 0.25 μB, so the model takes the atoms with the largest moments for its spins. Such moments needn't act as rigid spins, so its temperatures may be far off.", "An oxide or a halide without a gap is often a false metal, whose couplings can be far from the real crystal's.", "In this calculation it is a metal.", "All of one atom's couplings add up to: Nb +7.69 meV. In such a sum each counts as positive where it favours this order. The model fades them out between 12 and 24 Å, and each sum is of the faded ones, though the chief couplings are given whole. Pairs that the crystal's symmetry relates have different couplings in this order, which no Heisenberg model on a rigid lattice would give. The couplings are therefore averaged, and then add up to: Nb +7.06 meV. In the model, parallel spins lie 20 meV per spin above this order, with the structure held.", "Cooled in UppASD, the model ends in a spiral or canted state, 1.8 meV per spin below this order. That gain is 33.2% of the cooled state's energy. In that state the Nb–Nb pairs at 5.80 Å that are opposed in this order have a mean cosine of −0.57, and the Nb–Nb pairs at 16.40 Å that are parallel in this order have a mean cosine of −0.94. That is for the averaged couplings. With those that were calculated, a small turn lowers this order's energy markedly, so a canted state or another order may lie lower.", "In a classical Monte Carlo (UppASD) the cooled state orders at 18 K, against 40 K in mean field. Since that state isn't the collinear order that was calculated, neither of its temperatures is given as a value. Couplings from small turns may not hold so far from the calculated order, so they suggest only that turning some spins would lower it. Moments this small change their size as they turn, which the model leaves out, so the temperatures may be wrong by a factor of two or more.", "The response is on a k-mesh of 432 points, with a smearing of 0.1 eV.", "A metal's distant couplings converge slowly. In our test on 142 metals of up to 16 atoms, by the force theorem, a k-mesh 1.5 times as fine, with the couplings faded out by 36 Å, changed the mean-field temperature by a median 1%. It changed those stiffnesses and magnon speeds that we would give as values by a median 3%, and one in ten by over 14%, and it reversed the order's stability against small turns in 9 of the metals.", "The remaining notes are on the crystal's structure and ground state.", "The magnetic order is undecided, since the lowest states are too close to rank with confidence."]}, "run_times": {"this_property": ["r²SCAN single point with exchange couplings (20 atoms, 432 k-points, spin-polarised): 10 min on 8 vCPUs (Intel Xeon).", "UppASD, classical Heisenberg Monte Carlo temperature scan with the model's ground state (2 spins and 428 couplings per cell, supercells of some thousands of spins): 3.0 min on 2 vCPUs (AMD EPYC).", "Together these used 87 vCPU-minutes."]}}